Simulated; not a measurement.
{"formula": "InTe", "space_group": "R3m", "property": "point defect", "of": {"defect": "Br on Te's site", "site": ["Te", "3a", 0, 0, 0.2816]}, "method": {"name": "HSE06 supercell at one k-point, with the atoms held where r²SCAN+rVV10 left them after a search in PBEsol, and corrected for its size", "program": "VASP 6.6.1, with our DFT code for the band gap and the permittivities, and pydefect 0.10.1 for the correction"}, "notes": ["Charges from +1 to −1 were calculated, in a supercell of 48 atoms whose images lie 12.6 Å apart. There, at one mean-value k-point, away from Γ, VASP relaxed twelve defect structures with PBEsol, and then, with r²SCAN+rVV10, the best at each charge that the defect held. A relaxation stops, often at its first step in the second functional, once it is predicted to gain under 4 meV more in the first or 8 meV in the second, and that gain is counted. One that runs out of steps may have up to 50 meV left. The size correction (after Kumagai and Oba) uses a static permittivity of 8.7 to 11.7 by axis. Of two sites it is on the one that is lowest at a charge of +1, by 0.00 eV in PBEsol. Its other charges were started only there, and on another site its levels may differ.", "Only the nearest neighbours are listed, so longer bonds may be left out.", "The remaining notes are on the crystal's structure and ground state.", "Without spin–orbit coupling, a narrow gap in r²SCAN+rVV10 of a compound of Sb, Te, Hg or Tl can be too wide as well as too narrow."], "structure": {"cell": {"a": 4.312, "c": 26.659}, "sites": [["In", "3a", 0, 0, 0], ["In", "3a", 0, 0, 0.1042], ["Te", "3a", 0, 0, 0.2816], ["Te", "3a", 0, 0, 0.4894]], "relaxed_in": "r²SCAN+rVV10", "starting_structure": "a calculated one from the Open Quantum Materials Database"}, "values": {"host_band_gap_eV": 1.02, "stable_charges": [1, -1], "transition_levels": [{"charges": "+1/-1", "above_valence_band_eV": 0.77, "below_conduction_band_eV": 0.24}]}, "ground_state": {"method": "r²SCAN+rVV10", "program": "our DFT code", "energy_above_hull_meV_per_atom": 0, "magnetic_order": "none"}, "notes_on_the_results": {"notes": ["VASP then ran HSE06 on three of the defect's structures and on the perfect cell, with the atoms held. Those are the states that were stable in r²SCAN or might become so, and the hybrid hasn't tested any other charge. The valence-band top is the perfect cell's highest level, moved by r²SCAN's step from its k-point to the true top, and the gap of 1.0 eV is HSE06's by our DFT code. These values leave out spin–orbit coupling, which narrows the ground state's gap by 0.10 eV.", "As the Fermi level rises through the gap, the defect's charge goes from +1 to −1. (+1/−1) lies 0.77 eV above the valence-band top and 0.24 eV below the conduction-band bottom. It takes more than one electron at once (negative U), and there the charge 0 lies 0.13 eV higher.", "Counting from the valence-band top, the study from r²SCAN+rVV10's energies, in the same gap, has (+1/−1) at 0.66 eV.", "At a charge of +1, it has 3 In at 2.87 Å, where Te had 3 In at 2.85 Å, and lies 0.5 Å off the site. At a charge of −1, it has 2 In at 2.73 Å, where Te had 3 In at 2.85 Å (of which 1 In is now 4.36 Å away), and lies 0.5 Å off the site, and one In atom has moved 1.7 Å away from the defect's site."], "on_the_method": {"known_error": "Twenty donors' levels were 0.13 eV from measured ones on average, but the eight deeper than 0.1 eV were 0.3 off and the worst 1.2."}}, "run_times": {"this_property": ["Our DFT code, r²SCAN single point, 2 runs (4 atoms): 6 s (81 k-points) and 9 s (338 k-points) on 4 vCPUs (AMD EPYC).", "Our DFT code, r²SCAN single point with band energies, 2 runs (4 atoms, 196 k-points): 8 s (bands at 9 k-points) and 13 s (bands at 88 k-points) on 4 vCPUs (AMD EPYC).", "Our DFT code, HSE06 single point with band energies (4 atoms, 100 k-points, bands at 2 k-points): 32 s on 16 vCPUs (AMD EPYC).", "Our DFT code, r²SCAN single point with band energies (4 atoms, 196 k-points, bands at 4 k-points): 9 s on 4 vCPUs (Intel Xeon).", "Our DFT code, r²SCAN DFPT Γ-point phonons, permittivity and Born charges with their ground state (4 atoms, 338 k-points, further k-points of its own for the field's response): 52 s on 16 vCPUs (AMD EPYC).", "pydefect, finite-size charge corrections, 13 runs: 2 to 4 s each on 4 vCPUs (AMD EPYC), summing to 32 s.", "Its runs, timed or not, include those on the perfect crystal, and the semilocal search for the defect's structures."]}}